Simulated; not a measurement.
{"formula": "MnIn2PaO6", "space_group": "R3", "property": "orbital make-up of the electronic states", "method": {"name": "r²SCAN+U (U = 1.7 eV on Mn), with Löwdin's projections of the states", "program": "our DFT code", "known_error": "In our tests on eleven compounds of Cr to Ni, VASP's U, which acts on other orbitals than our DFT code's, gave the d states 1 to 9 points more of the valence edge, in one made the lowest empty state another band's, and moved the d states' centre up by up to 0.4 eV and the anion's p down by up to 0.6 in the five where those were compared, while another choice of orbitals often changes a share by 10 to 60% of itself."}, "notes": ["Our DFT code projects the states on free atoms' orbitals, made orthogonal by Löwdin's method, and our own script averages over energy, so counts and shares are approximate.", "A shell's centre is the mean energy of the middle 80% of its filled states, over all its element's atoms, and its marks are the means around their 10% and 90% points. Its count includes its share of the bonds, so a formally empty shell has one too.", "What a shell has below the lowest energy that is counted, as in the 2s bands of N, O and F, is left out, so its count can be short.", "Energies are from the Fermi level, and states are counted down to −12 eV, or −17 for In 5s. A shell may have gaps between its marks, so its centre is a mean and needn't be a level. Weight in a distant band can pull a mark far out, and the centre too.", "The U lowers the filled states of the shell that it acts on and raises the empty ones, so these figures depend on its size.", "In reality the 5f states of Pa are much changed by spin–orbit coupling and by correlation, which are left out, so their figures are only a rough guide.", "Densities of states are of both spins, and are converged to about 5%, except beside narrow peaks and in dips. Those at the Fermi level are averaged over about 0.1 eV, so beside a steep edge they take in its tail.", "The rest of the states lies in shells that aren't named, such as most elements' outer s, or in no orbital, as between the atoms. Most metals' empty p shells aren't projected on, so their neighbours' counts and shares take in part of that weight.", "The d shell of Pa is wide enough to take in part of the neighbours' states, so its weight in the filled states and at the Fermi level can be too high.", "These states are calculated without spin–orbit coupling, which would split In 5p.", "The remaining notes are on the crystal's structure and ground state.", "Few compounds of Pa have been made, so a missing competing phase is likelier than usual.", "A partly filled 5f shell has several states in r²SCAN, and a calculation can end in one that is up to 0.1 eV per atom above the lowest, with another gap and another ranking of the magnetic orders.", "r²SCAN puts the filled 5f levels of protactinium too high and the empty ones too low, which can close a gap, and then makes its magnetic order unreliable.", "r²SCAN+U can choose the wrong magnetic order, or give one to a crystal that really has none."], "caution": "The crystal's structure or ground state is in some doubt; see the notes after the results.", "values": {"filled_shells": {"Mn 3d": {"electrons_per_atom": 5.1, "centre_eV": -4.57, "lower_mark_eV": -6.7, "upper_mark_eV": -2.6}, "In 5s": {"electrons_per_atom": 0.6, "centre_eV": -8.1, "lower_mark_eV": -9.2, "upper_mark_eV": -4.5}, "In 5p": {"electrons_per_atom": 0.7, "centre_eV": -6.38, "lower_mark_eV": -7.6, "upper_mark_eV": -4.7}, "Pa 6d": {"electrons_per_atom": 1.5, "centre_eV": -6.52, "lower_mark_eV": -8.5, "upper_mark_eV": -4.4}, "Pa 5f": {"electrons_per_atom": 1.7, "centre_eV": -2.62, "lower_mark_eV": -6.5, "upper_mark_eV": 0.0}, "O 2p": {"electrons_per_atom": 4.9, "centre_eV": -5.42, "lower_mark_eV": -7.5, "upper_mark_eV": -3.9}}, "states_at_the_fermi_level_per_eV_per_atom": null, "mean_states_per_eV_per_atom_in_ranges_from_the_fermi_level": {"−1.5 to 0 eV": 0.067, "−0.3 to 0 eV": 0.31, "0 to 0.3 eV": 0.09, "0 to 1.5 eV": 0.11}, "shares_at_the_fermi_level_percent": {"Pa 5f": 90, "O 2p": 2, "In 5s": 2, "Pa 6d": 2, "In 5p": 1, "the rest": 3}, "states_at_the_fermi_level_per_eV_per_atom_of_its_element": null}, "structure": {"cell": {"a": 5.632, "c": 14.742}, "sites": [["Mn", "3a", 0, 0, 0], ["In", "3a", 0, 0, 0.2159], ["In", "3a", 0, 0, 0.7149], ["Pa", "3a", 0, 0, 0.4992], ["O", "9b", -0.0056, 0.7007, 0.6084], ["O", "9b", -0.0169, 0.2846, 0.1086]], "relaxed_in": "r²SCAN+U (U = 1.7 eV on Mn)", "starting_structure": "a calculated one from the Alexandria database"}, "ground_state": {"method": "r²SCAN+U", "program": "our DFT code", "energy_above_hull_meV_per_atom": 192, "magnetic_order": "ferromagnetic", "kind_of_order_is_decided_in_this_method": false}, "notes_on_the_results": {"notes": ["No value is given for the states at the Fermi level, since the states vary too steeply with energy there for an average to describe them.", "Within 1.5 eV of the Fermi level the density of states, per eV and atom and averaged over about 0.1 eV, is highest (0.97) at the upper end of that range. Unaveraged, it is under 0.002, as in a gap or a very light band, from about −2.35 to −0.90 eV.", "The remaining notes are on the crystal's structure and ground state.", "The ground state's moments on protactinium are the spins alone, without the orbital moments that spin–orbit coupling brings. The real moments on protactinium, and their order, may be quite different, or they may vanish.", "The magnetic order is undecided, since the lowest states are too close to rank with confidence.", "The electrons with a U may settle in several states, and this is the lowest that a search found in this cell.", "The crystal comes out as a metal with its U, which suits insulators: a U favours moments, and an order of charges or orbitals that would open a gap can be missed."]}, "run_times": {"this_property": ["Our DFT code, r²SCAN+U single point with density of states (10 atoms, 8×8×8 k-mesh, 14×14×14 k-mesh for the density of states, spin-polarised): 2.1 min on 16 vCPUs (Intel Xeon)."]}}